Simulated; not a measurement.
{"formula": "Tl4Mg3SnF12", "space_group": "Im-3m", "property": "refractive index and optical absorption", "method": {"name": "r²SCAN by independent particles, moved to HSE06's gap, without excitons, local fields, phonons or spin–orbit coupling", "program": "dft", "known_error": "In our tests on 54 crystals with direct gaps over 1.2 eV, it missed the refractive index measured below the gap by 3% on average, while Abbe numbers were about a quarter too high, and absorption near the edge was often only half the measured."}, "notes": ["The onsets share the error of HSE06's gap. In our tests on ten halides of Tl or Pb, HSE06 without spin–orbit coupling missed the measured gap by 0.3 eV on average, either way.", "In our tests on five halides of Tl or Pb, HSE06's gap with the coupling was 0.4 to 1.0 eV narrower than the measured one.", "The remaining notes are on the crystal's structure and ground state.", "Without spin–orbit coupling, the gap in r²SCAN of a halide of Tl or Pb is typically about 10% too narrow.", "With spin–orbit coupling a gap in r²SCAN is usually too narrow, so it needn't be nearer the real one than the gap without."], "caution": "Some of these results are doubtful; see the notes after them.", "structure": {"cell": {"a": 8.453}, "sites": [["Tl", "8c", 0.25, 0.25, 0.25], ["Mg", "6b", 0, 0.5, 0.5], ["Sn", "2a", 0, 0, 0], ["F", "12d", 0.25, 0, 0.5], ["F", "12e", 0.2739, 0, 0]], "relaxed_in": "r²SCAN", "starting_structure": "a calculated one from the Alexandria database"}, "values": {"refractive_index_at_long_wavelengths": 1.82, "electronic_permittivity": 3.32, "refractive_index_at_589_nm": 1.87, "abbe_number": 24, "onset_of_direct_absorption_at_1_per_μm_eV": 4.44, "onset_above_band_gap_eV": 0.14, "onset_of_direct_absorption_at_10_per_μm_eV": 4.44, "direct_absorption_at_589_nm_per_μm": 0, "efficiency_of_an_ideal_solar_cell_0.5_μm_thick_by_direct_absorption_percent": 0.0}, "ground_state": {"method": "r²SCAN", "program": "dft", "energy_above_hull_meV_per_atom": 55, "magnetic_order": "none"}, "notes_on_the_results": {"notes": ["Every transition is moved up by 0.70 eV, which makes the least direct gap 4.44 eV, as in HSE06. The band gap in HSE06 is 4.30 eV, and without phonons nothing is absorbed between the two. The calculated cell is nearly 4 copies of a smaller one, whose bands it folds together, so the least direct gap here may be an indirect gap of that smaller cell.", "The transition across r²SCAN's least direct gap, at Γ in this cell's folded zone, is allowed: its Kane energy 2|p|²/m is 2.70 eV, as a mean over polarisations. That is summed over the 3 transitions within about 0.03 eV of the lowest.", "Up to 11 eV, the mean ε₂, smoothed by 0.1 eV, has 5 peaks, of which the lowest in energy and the most prominent are 3.0 at 4.6 eV, 3.4 at 6.1 eV, 4.1 at 8.0 eV and 5.5 at 9.2 eV.", "Spin–orbit coupling, which is left out, narrows the band gap by 0.23 eV, and may move the onsets by as much."]}, "run_times": {"this_property": ["HSE06 single point with band energies (20 atoms, 3×3×3 k-mesh, bands at 5 k-points): 26 s on 16 vCPUs (Intel Xeon).", "r²SCAN single point with independent-particle optics (20 atoms, 4×4×4 k-mesh, 154 bands, k·p interpolation between the k-points): 71 s on 4 vCPUs (Intel Xeon).", "r²SCAN single point with independent-particle optics (20 atoms, 4×4×4 k-mesh, 1 k-point for the optics, 36 empty bands): 22 s on 4 vCPUs (Intel Xeon).", "Together these used 13 vCPU-minutes."]}}